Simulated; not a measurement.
{"series": "Ions by the loss of S from CrSₙ, in the gas", "what_changes": "the number of S ligands, n", "about": "These values are gathered from the members' own records, and the series may have further members that aren't given here. A pair of members is compared in the methods that have both. The methods disagree on it if two put it in opposite orders, each by more than any stated margin, and it's otherwise too close to tell if one is within that margin. Signs are counted likewise. A percentage is null where the mean size is within the margin. Agreement between methods doesn't show that they're right.", "quantities": [{"quantity": "the threshold at 0 K of dissociative attachment, with the electron on what is lost, in eV", "methods_and_checks": ["A threshold is the least energy that an electron has to bring for the parts at rest, with no barrier or resonance calculated, and a negative one means that the step gives out energy. Single points in PySCF, in a triple-zeta basis with diffuse functions (quadruple zeta for CCSD(T)), on ωB97X-D3(BJ) structures, with a shared spin–orbit shift and, unless the value is vertical, zero-point energy. A member may never have been made. Each ion has the lowest form that any start reached. Other isomers weren't searched for, and may lie lower. Thresholds of attachment aren't checked against measurements."], "members": [{"member": "e⁻ + CrS → Cr + S⁻", "note": "In ωB97M-V, CrS is a mixture of spins (⟨S²⟩ is 6.56, against 6.00 for a pure quintet), and no energy is corrected for that.", "ωB97M-V": 0.98, "PBE0-D3(BJ)": 1.01, "r²SCAN-D4": 1.21, "B2GP-PLYP-D3(BJ)": 0.96, "CCSD(T)": 1.14}, {"member": "e⁻ + CrS2 → CrS + S⁻", "note": "ωB97M-V is 0.42 eV from CCSD(T) for this value, so the main value is unsure. In ωB97M-V, CrS2 is a mixture of spins (⟨S²⟩ is 2.83, against 2.00 for a pure triplet), and no energy is corrected for that. Its own record has more doubts.", "ωB97M-V": 0.93, "PBE0-D3(BJ)": 1.14, "r²SCAN-D4": 1.63, "B2GP-PLYP-D3(BJ)": 0.71, "CCSD(T)": 1.34}, {"member": "e⁻ + CrS3 → CrS2 + S⁻", "note": "ωB97M-V is 0.71 eV from CCSD(T) for this value, so the main value is unsure. CCSD(T) is unsure, since its triples move it by 0.91 eV for this value. Its own record has more doubts.", "ωB97M-V": 0.71, "PBE0-D3(BJ)": 0.92, "r²SCAN-D4": 1.37, "B2GP-PLYP-D3(BJ)": 1.74, "CCSD(T)": 1.42}], "agreement": {"margin": 0.05, "all methods": {"on_each_member's_sign": {"agree": 3, "disagree": 0}, "on_each_pair's_order": {"agree": 0, "disagree": 3}}, "PBE0-D3(BJ) against ωB97M-V": {"on_each_member's_sign": {"agree": 3, "disagree": 0}, "on_each_pair's_order": {"agree": 2, "disagree": 0, "too_close_to_tell": 1}, "mean_difference": 0.15, "mean_absolute_difference_as_percent_of_the_mean_size": 17.2, "mean_absolute_difference_in_changes_between_members_as_percent_of_their_mean_size": 66.7}, "r²SCAN-D4 against ωB97M-V": {"on_each_member's_sign": {"agree": 3, "disagree": 0}, "on_each_pair's_order": {"agree": 1, "disagree": 1, "too_close_to_tell": 1}, "mean_difference": 0.53, "mean_absolute_difference_as_percent_of_the_mean_size": 60.7, "mean_absolute_difference_in_changes_between_members_as_percent_of_their_mean_size": 174.1}, "B2GP-PLYP-D3(BJ) against ωB97M-V": {"on_each_member's_sign": {"agree": 3, "disagree": 0}, "on_each_pair's_order": {"agree": 0, "disagree": 2, "too_close_to_tell": 1}, "mean_difference": 0.263, "mean_absolute_difference_as_percent_of_the_mean_size": 48.5, "mean_absolute_difference_in_changes_between_members_as_percent_of_their_mean_size": 463.0}, "CCSD(T) against ωB97M-V": {"on_each_member's_sign": {"agree": 3, "disagree": 0}, "on_each_pair's_order": {"agree": 0, "disagree": 2, "too_close_to_tell": 1}, "mean_difference": 0.427, "mean_absolute_difference_as_percent_of_the_mean_size": 48.9, "mean_absolute_difference_in_changes_between_members_as_percent_of_their_mean_size": 203.7}}}, {"quantity": "the threshold at 0 K of dissociative ionisation, in eV", "methods_and_checks": ["A threshold is the least energy that an electron has to bring for the parts at rest, with no barrier or resonance calculated, and a negative one means that the step gives out energy. Single points in PySCF, in a triple-zeta basis with diffuse functions (quadruple zeta for CCSD(T)), on ωB97X-D3(BJ) structures, with a shared spin–orbit shift and, unless the value is vertical, zero-point energy. A member may never have been made. Each ion has the lowest form that any start reached. Other isomers weren't searched for, and may lie lower. The check that follows covers only the members that are marked as within it. On 16 measured thresholds of dissociative ionisation (of halomethanes, three hydrides and three carbonyls), ωB97M-V is off by a mean of 0.25 eV (2.1%), which passes the limit of 3% that was set beforehand, as do its trends."], "members": [{"member": "e⁻ + CrS → Cr⁺ + S + 2 e⁻", "note": "In ωB97M-V, CrS is a mixture of spins (⟨S²⟩ is 6.56, against 6.00 for a pure quintet), and no energy is corrected for that.", "ωB97M-V": 9.87, "PBE0-D3(BJ)": 10.15, "r²SCAN-D4": 10.71, "B2GP-PLYP-D3(BJ)": 9.72, "CCSD(T)": 9.94}, {"member": "e⁻ + CrS2 → CrS⁺ + S + 2 e⁻", "note": "CCSD(T) is unsure, since its triples move it by 0.67 eV for this value. In ωB97M-V, CrS2 is a mixture of spins (⟨S²⟩ is 2.83, against 2.00 for a pure triplet), and no energy is corrected for that. Its own record has more doubts.", "ωB97M-V": 10.71, "PBE0-D3(BJ)": 10.92, "r²SCAN-D4": 11.49, "B2GP-PLYP-D3(BJ)": 10.31, "CCSD(T)": 10.97}, {"member": "e⁻ + CrS3 → CrS2⁺ (rearranged) + S + 2 e⁻", "note": "CrS2⁺ has 1 new S–S contact at a bonding distance (1.95 Å). So this value isn't comparable with an intact ion's. ωB97M-V is 1.15 eV from CCSD(T) for this value, so the main value is unsure. CCSD(T) is unsure, since its triples move it by 1.52 eV for this value. Its own record has more doubts.", "ωB97M-V": 9.2, "PBE0-D3(BJ)": 9.56, "r²SCAN-D4": 10.69, "B2GP-PLYP-D3(BJ)": 9.86, "CCSD(T)": 10.35}], "agreement": {"margin": 0.05, "all methods": {"on_each_member's_sign": {"agree": 3, "disagree": 0}, "on_each_pair's_order": {"agree": 2, "disagree": 1}}, "PBE0-D3(BJ) against ωB97M-V": {"on_each_member's_sign": {"agree": 3, "disagree": 0}, "on_each_pair's_order": {"agree": 3, "disagree": 0}, "mean_difference": 0.283, "mean_absolute_difference_as_percent_of_the_mean_size": 2.9, "mean_absolute_difference_in_changes_between_members_as_percent_of_their_mean_size": 9.9}, "r²SCAN-D4 against ωB97M-V": {"on_each_member's_sign": {"agree": 3, "disagree": 0}, "on_each_pair's_order": {"agree": 2, "disagree": 0, "too_close_to_tell": 1}, "mean_difference": 1.04, "mean_absolute_difference_as_percent_of_the_mean_size": 10.4, "mean_absolute_difference_in_changes_between_members_as_percent_of_their_mean_size": 47.0}, "B2GP-PLYP-D3(BJ) against ωB97M-V": {"on_each_member's_sign": {"agree": 3, "disagree": 0}, "on_each_pair's_order": {"agree": 2, "disagree": 1}, "mean_difference": 0.0367, "mean_absolute_difference_as_percent_of_the_mean_size": 4.1, "mean_absolute_difference_in_changes_between_members_as_percent_of_their_mean_size": 70.2}, "CCSD(T) against ωB97M-V": {"on_each_member's_sign": {"agree": 3, "disagree": 0}, "on_each_pair's_order": {"agree": 2, "disagree": 1}, "mean_difference": 0.493, "mean_absolute_difference_as_percent_of_the_mean_size": 5.0, "mean_absolute_difference_in_changes_between_members_as_percent_of_their_mean_size": 71.5}}}, {"quantity": "the threshold at 0 K of dissociative attachment, with the electron on what remains, in eV", "methods_and_checks": ["A threshold is the least energy that an electron has to bring for the parts at rest, with no barrier or resonance calculated, and a negative one means that the step gives out energy. Single points in PySCF, in a triple-zeta basis with diffuse functions (quadruple zeta for CCSD(T)), on ωB97X-D3(BJ) structures, with a shared spin–orbit shift and, unless the value is vertical, zero-point energy. A member may never have been made. Each ion has the lowest form that any start reached. Other isomers weren't searched for, and may lie lower. Thresholds of attachment aren't checked against measurements."], "members": [{"member": "e⁻ + CrS → Cr⁻ + S", "note": "In ωB97M-V, CrS is a mixture of spins (⟨S²⟩ is 6.56, against 6.00 for a pure quintet), and no energy is corrected for that.", "ωB97M-V": 2.54, "PBE0-D3(BJ)": 2.76, "r²SCAN-D4": 3.02, "B2GP-PLYP-D3(BJ)": 2.49, "CCSD(T)": 2.53}, {"member": "e⁻ + CrS2 → CrS⁻ + S", "note": "In ωB97M-V, CrS2 is a mixture of spins (⟨S²⟩ is 2.83, against 2.00 for a pure triplet), and no energy is corrected for that. In B2GP-PLYP-D3(BJ), CrS2 slid away from the electronic state that it started in.", "ωB97M-V": 1.4, "PBE0-D3(BJ)": 1.55, "r²SCAN-D4": 2.03, "B2GP-PLYP-D3(BJ)": 1.07, "CCSD(T)": 1.66}, {"member": "e⁻ + CrS3 → CrS2⁻ + S", "note": "ωB97M-V is 0.54 eV from CCSD(T) for this value, so the main value is unsure. CCSD(T) is unsure, since its triples move it by 0.94 eV for this value. Its own record has more doubts.", "ωB97M-V": -0.54, "PBE0-D3(BJ)": -0.3, "r²SCAN-D4": 0.4, "B2GP-PLYP-D3(BJ)": -0.3, "CCSD(T)": 0.0}], "agreement": {"margin": 0.05, "all methods": {"on_each_member's_sign": {"agree": 2, "disagree": 1}, "on_each_pair's_order": {"agree": 3, "disagree": 0}}, "PBE0-D3(BJ) against ωB97M-V": {"on_each_member's_sign": {"agree": 3, "disagree": 0}, "on_each_pair's_order": {"agree": 3, "disagree": 0}, "mean_difference": 0.203, "mean_absolute_difference_as_percent_of_the_mean_size": 13.6, "mean_absolute_difference_in_changes_between_members_as_percent_of_their_mean_size": 2.9}, "r²SCAN-D4 against ωB97M-V": {"on_each_member's_sign": {"agree": 2, "disagree": 1}, "on_each_pair's_order": {"agree": 3, "disagree": 0}, "mean_difference": 0.683, "mean_absolute_difference_as_percent_of_the_mean_size": 45.8, "mean_absolute_difference_in_changes_between_members_as_percent_of_their_mean_size": 14.9}, "B2GP-PLYP-D3(BJ) against ωB97M-V": {"on_each_member's_sign": {"agree": 3, "disagree": 0}, "on_each_pair's_order": {"agree": 3, "disagree": 0}, "mean_difference": -0.0467, "mean_absolute_difference_as_percent_of_the_mean_size": 13.8, "mean_absolute_difference_in_changes_between_members_as_percent_of_their_mean_size": 18.5}, "CCSD(T) against ωB97M-V": {"on_each_member's_sign": {"agree": 2, "disagree": 0, "too_close_to_tell": 1}, "on_each_pair's_order": {"agree": 3, "disagree": 0}, "mean_difference": 0.263, "mean_absolute_difference_as_percent_of_the_mean_size": 18.1, "mean_absolute_difference_in_changes_between_members_as_percent_of_their_mean_size": 17.9}}}]}